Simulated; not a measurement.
{"formula": "Ba2SrSnSe4", "space_group": "P2/m", "property": "large polarons", "method": {"name": "r²SCAN+rVV10, by Fröhlich's model and Feynman's solution of it, from the band masses, the Born charges and the vibrations at Γ, with the response to a field in r²SCAN", "program": "dft", "known_error": "In our tests on six simple semiconductors and halides, the electrons' coupling lay within 20% of the value that follows from measurements in five (listed by Devreese, arXiv:cond-mat/0004497) and was half of it in CuCl (whose measured phonon we took from memory), and holes, edges of d or f bands and compounds of Pb, Bi or Po weren't tested."}, "notes": ["The values leave out spin–orbit coupling.", "The remaining notes are on the crystal's structure and ground state.", "The gap in r²SCAN+rVV10 is typically 20 to 30% too narrow, by our tests."], "caution": "Some of these results are doubtful; see the notes after them.", "values": {"electron_frohlich_coupling": null, "electron_polaron_binding_meV": null, "electron_polaron_mass_m_e": null, "hole_frohlich_coupling": null, "hole_polaron_binding_meV": null, "hole_polaron_mass_m_e": null, "mean_longitudinal_polar_phonon_meV": null}, "structure": {"cell": {"a": 7.795, "b": 4.507, "c": 7.82, "beta": 109.43}, "sites": [["Ba", "1a", 0, 0, 0], ["Ba", "1f", 0, 0.5, 0.5], ["Sr", "1e", 0.5, 0.5, 0], ["Sn", "1g", 0.5, 0, 0.5], ["Se", "2m", 0.266, 0, 0.7531], ["Se", "2n", 0.2672, 0.5, 0.2577]], "relaxed_in": "r²SCAN+rVV10", "starting_structure": "a calculated one from the Alexandria database"}, "ground_state": {"method": "r²SCAN+rVV10", "program": "dft", "energy_above_hull_meV_per_atom": 61, "magnetic_order": "none"}, "notes_on_the_results": {"notes": ["A vibration at Γ is imaginary, at 22i cm⁻¹, so the crystal would distort. That vibration's kinetic energy is 67% Sn, 21% Se and 12% Ba. The model can't be solved with that vibration. ε∞, which doesn't depend on the vibrations, is 6.43."]}, "run_times": {"this_property": ["r²SCAN+rVV10 finite-difference Γ-point phonons with their ground state (8 atoms, 54 k-points): 62 s on 16 vCPUs (Intel Xeon).", "r²SCAN DFPT permittivity and Born charges with their ground state (8 atoms, 54 k-points, 128-point k-mesh for the density and further k-points of its own for the field's response): 41 s on 16 vCPUs (AMD EPYC).", "r²SCAN+rVV10 single point with band energies, 2 runs (8 atoms, 32 k-points, bands at 105 k-points): 7 to 9 s each on 16 vCPUs (Intel Xeon).", "r²SCAN+rVV10 single point with band energies, 5 runs (8 atoms, 32 k-points): from 10 s (bands at 10 k-points) to 19 s (bands at 43 k-points) on 4 vCPUs (Intel Xeon), summing to 72 s.", "Together these used 37 vCPU-minutes."]}}